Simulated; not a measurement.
{"formula": "La3Te4", "space_group": "I-43d", "property": "relaxed structure and ground state", "method": {"name": "AM05", "program": "VASP 6.6.1", "in_general": "The crystal is relaxed with density functional theory in VASP, a plane-wave PAW code, using AM05, a GGA functional, with spin. DFT starts from a learned potential's guess (PET-MAD or PET-OMat) where that lies near the starting structure, and from the starting structure too where the guess goes far. A few collinear magnetic orders are tried wherever a moment survives, and the relaxation keeps the starting symmetry unless such an order lowers it. All this is at 0 K, for perfectly ordered crystals, without zero-point energy, spin–orbit coupling, a Hubbard U or long-range dispersion forces. VASP gives the energies, forces and stresses, and our own optimiser moves the atoms and the cell, with the stress corrected for the finite cutoff."}, "structure": {"cell": {"a": 9.537}, "sites": [["La", "12a", 0.375, 0, 0.25], ["Te", "16c", 0.0771, 0.0771, 0.0771]], "relaxed_in": "AM05", "starting_structure": "a measured one from the Crystallography Open Database", "before_relaxation": {"space_group": "I-43d", "cell": {"a": 9.619}, "sites": [["La", "12a", 0.375, 0, 0.25], ["Te", "16c", 0.083, 0.083, 0.083]]}}, "values": {"volume_Å3_per_atom": 30.98, "density_g_per_cm3": 7.1, "formation_energy_eV_per_atom": -1.604, "band_gap_eV": 0.0, "magnetic_order": "none"}, "measured": ["Measured at an unlisted temperature: a = 9.619 Å (Inorganic Materials (USSR) 1, 943, 1965; COD 1537887). The relaxed volume is 2.5% smaller. In the measured cell, the relaxed fractional coordinates put every atom within 0.10 Å of its measured place."], "notes_on_the_results": {"notes": ["Relaxed La₃Te₄: space group I-43d, 14 atoms in the primitive cell, 30.98 Å³ per atom, 7.10 g/cm³", "Neighbours: La has 8 Te (4 at 3.24 and 4 at 3.37 Å). Te has 6 La (3 at 3.24 and 3 at 3.37 Å).", "DFT ends in this structure both from the starting structure and from a learned potential's guess.", "Formation energy: −1.604 eV per atom, from double hcp La (space group P6_3/mmc) and trigonal Te (space group P3_121).", "Magnetism: no moments. No lower state came from starting with parallel spins.", "Band gap (AM05): none, so it is a metal. The density of states at the Fermi level, averaged over about 0.1 eV, is 0.92 per eV per atom."]}, "run_times": {"this_calculation": ["VASP, AM05 single point, 5 runs (14 atoms): from 47 s (3×3×3 k-mesh, spin-polarised, light settings) to 80 s (5×5×5 k-mesh) on 16 vCPUs, summing to 5.3 min.", "The learned potential PET-OMat, finite-difference Hessian to precondition DFT's relaxation, 2 runs (14 atoms): 9 s each on 4 vCPUs (Intel Xeon).", "VASP, AM05 relaxation, 2 runs (14 atoms, 4 steps): 2.4 min (3×3×3 k-mesh) and 5.6 min (4×4×4 k-mesh) on 16 vCPUs (Intel Xeon).", "VASP, AM05 single point with band energies (14 atoms, 5×5×5 k-mesh, bands at 32 k-points): 4.8 min on 16 vCPUs (Intel Xeon).", "Together these used 4.8 vCPU-hours."]}}